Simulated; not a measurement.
{"material": "amorphous SiO₂/largely crystalline HfO₂ with an oxide layer of 75% B and 25% Ag", "family": "dipole layers between amorphous silica and largely crystalline hafnia", "design": {"dopant": "Ag", "codopant": "B", "share": 75}, "added_cations_1e14_per_cm2": {"Ag": 1.81, "B": 5.44}, "method": "Learned potentials made this structure. NEP89 quenched the two films, and PET-MAD relaxed them, and then, with every mass set to 25 u, melted the middle of the stack at 5000 K, held it at 3200 K for 4.5 ps, cooled it to 1400 K in 9 ps and then to 100 K, and relaxed it. r²SCAN at 500 eV (PAW, Γ point, dipole correction) then relaxed it for up to 12 steps, towards 0.12 eV/Å. Atoms tagged 0 stayed where the potentials put them, and those tagged 2 moved as one body. The undoped stacks' and crystalline oxides' values were calculated beforehand in the DFT code, with the same PAW files. A threshold shift is the vacuum step of a blank, which is the same stack with a layer of HfO₂, less this stack's.", "check_against_measurements": "This method missed its check: for six elements, differences between mean shifts were 0.32 V off, where 0.25 was allowed and predicting no change gives 0.44. That supports a large change's direction, and not its size. The other quantities are unchecked. No measured shift was compared for Ag. No measured shift was compared for B.", "limits": "There is no silicon channel, gate metal or fixed charge, and the layer was put at the interface by hand. The potentials have no explicit long-range electrostatics. PET-MAD's energies favour large dipoles more than r²SCAN's do, so it probably exaggerates differences between layers. The slab's free faces can set its gap. The melt's height is fixed by an assumed volume for each oxide, which the added thickness mostly repeats.", "note": "This is one small glass. Its step scatters from glass to glass by 0.6 to 1.2 V, depending on the layer, so only the mean of many is a prediction. A state's shares are as the DFT code divides it among the atoms, and another division would give other shares.", "zero_of_the_shifts": "The blank only adds HfO₂ to HfO₂, which should shift nothing, yet its vacuum step lies 0.26 ± 0.05 V from that of the stack with no layer, for an unknown cause. So the zero of these shifts is unsure by about that much, and those from the blank were mostly more negative than the measured ones.", "threshold_shift_of_all_cells_V": {"mean": -0.613, "standard_error": 0.095, "cells": 127, "mean_from_the_stack_with_no_layer": -0.352}, "r2SCAN": {"vacuum_step_hafnia_less_silica_eV": -0.208, "slab_gap_eV": 3.442, "highest_filled_state_shares": {"O": 0.94, "Si": 0.0, "Hf": 0.06, "B": 0.0, "Ag": 0.0}, "lowest_empty_state_shares": {"O": 0.52, "Si": 0.1, "Hf": 0.01, "B": 0.0, "Ag": 0.37}, "threshold_shift_V": -1.452, "largest_force_left_eV_per_angstrom": 0.094, "dopants": {"Ag": {"effective_coordination_number": 3.92, "oxygen_bond_angstrom": 2.473, "share_of_its_oxygens_on_Si": 0.78, "share_of_its_oxygens_on_Hf": 0.33}, "B": {"effective_coordination_number": 2.97, "oxygen_bond_angstrom": 1.365, "share_of_its_oxygens_on_Si": 0.27, "share_of_its_oxygens_on_Hf": 0.6}}, "Si_O_Si_bridges": 44, "oxygens_on_one_Si": 8, "O_O_bonds": 0}, "structure_from_the_learned_potentials": {"cell_angstrom": [10.5, 10.5, 28.0], "elements": "O O O O O O Si O O O O Si O Si O O O O O O Si Si O O O Si O O Si Si O O Si O O O Si Si O O O Si O Si O Si O O O O O Si Si Si O O Si Si O Si O Si O Si O O O Si O O O Si O Hf Hf O O Hf O Hf Hf O O Hf O O Hf O O O O O Hf Hf Hf O O O O O O Hf O Hf O O O Hf O Hf O Hf Hf Hf O O Hf O O O O O O Hf O O O O O O O O Hf O O O Hf Hf O O Hf Hf O O B B Ag O O O O B O O B O O O B B O Ag", "tags": "011100101001001010101011100101000010110010110100011001110010010011011101122211221122222221111111222122221222111221111121211112221121122121222111111111111111111111", "positions_angstrom": [[5.513, 0.102, 5.352], [7.921, 2.368, 10.774], [10.213, 5.717, 11.888], [5.849, 7.289, 10.416], [1.048, 9.253, 6.115], [4.401, 6.578, 8.24], [4.368, 3.218, 9.455], [0.268, 1.223, 5.31], [4.295, 1.815, 10.314], [9.171, 1.807, 7.297], [7.974, 6.078, 5.182], [6.101, 2.907, 14.672], [6.774, 4.021, 6.161], [9.333, 6.546, 7.924], [8.9, 0.066, 11.678], [2.059, 8.61, 8.429], [9.439, 0.592, 9.4], [5.366, 3.629, 8.242], [9.291, 6.52, 9.537], [2.837, 3.448, 8.802], [4.898, 7.815, 9.226], [8.251, 4.642, 5.961], [5.092, 4.18, 10.565], [7.72, 6.247, 11.703], [6.242, 3.382, 13.11], [6.03, 10.327, 8.366], [4.247, 4.987, 6.198], [6.768, 0.174, 9.793], [10.263, 1.562, 8.449], [2.113, 8.564, 10.049], [8.074, 7.434, 7.369], [4.642, 2.486, 5.943], [9.298, 1.867, 5.677], [9.106, 3.44, 5.239], [0.421, 10.017, 13.202], [2.879, 0.58, 5.851], [8.176, 0.832, 10.425], [1.328, 5.874, 11.654], [4.71, 0.629, 7.825], [7.489, 8.835, 5.256], [3.744, 3.181, 12.496], [4.408, 0.924, 6.235], [1.7, 7.166, 10.767], [3.323, 1.793, 11.667], [7.22, 0.104, 7.312], [5.06, 4.107, 12.193], [5.75, 8.758, 8.129], [9.016, 5.047, 7.35], [2.831, 7.26, 6.295], [1.854, 2.087, 10.985], [1.067, 9.638, 10.704], [1.318, 0.357, 6.231], [1.547, 7.996, 7.021], [1.62, 3.27, 9.898], [1.386, 5.251, 15.241], [1.67, 4.633, 10.716], [7.268, 7.373, 5.936], [4.265, 6.544, 6.618], [6.147, 8.037, 13.049], [5.257, 3.793, 6.63], [1.049, 0.831, 7.768], [6.209, 6.863, 11.944], [5.643, 7.14, 5.976], [7.098, 10.354, 5.7], [3.268, 0.488, 12.573], [3.759, 8.639, 10.103], [0.276, 7.023, 7.304], [10.266, 9.658, 11.782], [9.594, 8.185, 11.614], [0.234, 2.965, 9.128], [8.124, 0.929, 5.038], [9.159, 6.729, 11.164], [2.055, 1.998, 18.682], [0.421, 1.972, 22.531], [0.422, 7.227, 22.529], [5.674, 3.125, 22.952], [5.865, 8.432, 15.424], [5.557, 3.628, 17.756], [9.176, 8.377, 22.954], [9.173, 9.812, 21.425], [0.424, 0.945, 18.799], [2.201, 4.906, 19.289], [2.167, 8.375, 22.955], [7.421, 7.228, 22.534], [7.421, 0.723, 20.944], [3.921, 0.723, 20.942], [2.172, 4.561, 21.432], [5.672, 8.376, 22.962], [9.172, 5.934, 22.902], [8.12, 6.973, 16.902], [5.469, 4.798, 19.332], [0.418, 7.494, 17.26], [7.424, 0.65, 18.831], [5.506, 8.765, 17.385], [8.912, 3.417, 16.564], [2.263, 8.952, 15.38], [7.425, 3.449, 21.138], [3.922, 5.974, 20.947], [0.425, 5.966, 20.95], [4.028, 5.0, 17.095], [0.423, 3.44, 21.14], [3.921, 7.225, 22.534], [5.669, 0.685, 22.899], [2.171, 9.81, 21.424], [3.661, 5.314, 14.676], [0.422, 8.69, 21.131], [2.175, 5.932, 22.904], [5.673, 4.565, 21.428], [7.481, 9.74, 17.375], [3.77, 0.95, 18.77], [5.243, 5.682, 12.513], [5.671, 9.813, 21.43], [9.176, 4.563, 21.431], [7.607, 6.052, 18.837], [8.549, 5.115, 15.427], [9.253, 4.864, 19.376], [3.766, 6.234, 18.838], [0.062, 3.228, 15.384], [2.17, 3.122, 22.96], [7.386, 4.351, 17.637], [3.922, 3.448, 21.143], [2.106, 5.89, 13.049], [3.919, 10.094, 17.333], [2.12, 8.75, 17.446], [7.653, 7.091, 14.555], [9.171, 0.682, 22.898], [3.923, 8.696, 21.145], [0.421, 0.716, 20.946], [9.077, 1.911, 18.074], [5.84, 1.982, 18.816], [7.421, 5.975, 20.95], [2.104, 7.379, 19.072], [9.295, 8.664, 17.694], [9.172, 3.124, 22.957], [5.67, 5.934, 22.902], [5.524, 4.204, 15.575], [7.422, 1.979, 22.527], [0.479, 6.007, 18.804], [7.421, 8.697, 21.143], [2.17, 0.68, 22.896], [3.921, 1.975, 22.528], [2.123, 10.387, 14.157], [2.16, 10.046, 19.249], [9.182, 10.077, 19.332], [4.317, 4.913, 15.772], [2.34, 5.478, 14.333], [7.835, 3.851, 9.192], [5.896, 7.219, 18.649], [0.175, 4.628, 17.201], [0.348, 10.078, 17.331], [7.451, 2.501, 15.427], [3.864, 1.787, 15.719], [3.813, 7.582, 17.287], [9.153, 7.387, 19.183], [8.117, 6.361, 15.636], [4.146, 2.238, 16.987], [5.688, 9.989, 19.267], [4.918, 1.807, 14.793], [0.619, 4.349, 15.92], [6.537, 7.889, 14.401], [2.635, 1.388, 15.335], [8.686, 3.743, 12.41]]}, "structure_after_r2SCAN": {"cell_angstrom": [10.5, 10.5, 28.0], "elements": "O O O O O O Si O O O O Si O Si O O O O O O Si Si O O O Si O O Si Si O O Si O O O Si Si O O O Si O Si O Si O O O O O Si Si Si O O Si Si O Si O Si O Si O O O Si O O O Si O Hf Hf O O Hf O Hf Hf O O Hf O O Hf O O O O O Hf Hf Hf O O O O O O Hf O Hf O O O Hf O Hf O Hf Hf Hf O O Hf O O O O O O Hf O O O O O O O O Hf O O O Hf Hf O O Hf Hf O O B B Ag O O O O B O O B O O O B B O Ag", "tags": "011100101001001010101011100101000010110010110100011001110010010011011101122211221122222221111111222122221222111221111121211112221121122121222111111111111111111111", "positions_angstrom": [[5.513, 0.102, 5.352], [8.018, 2.411, 10.838], [10.256, 5.735, 11.9], [5.848, 7.193, 10.341], [1.048, 9.253, 6.115], [4.401, 6.578, 8.24], [4.358, 3.209, 9.43], [0.268, 1.223, 5.31], [4.301, 1.796, 10.265], [9.171, 1.807, 7.297], [7.974, 6.078, 5.182], [6.072, 2.654, 14.477], [6.774, 4.021, 6.161], [9.333, 6.546, 7.924], [8.862, 0.05, 11.669], [2.059, 8.61, 8.429], [9.439, 0.603, 9.406], [5.366, 3.629, 8.242], [9.335, 6.47, 9.52], [2.837, 3.448, 8.802], [4.891, 7.809, 9.217], [8.251, 4.642, 5.961], [5.05, 4.18, 10.534], [7.733, 6.1, 11.568], [6.232, 3.178, 12.942], [6.03, 10.327, 8.366], [4.247, 4.987, 6.198], [6.766, 0.232, 9.779], [10.263, 1.562, 8.449], [2.111, 8.569, 10.037], [8.074, 7.434, 7.369], [4.642, 2.486, 5.943], [9.298, 1.867, 5.677], [9.106, 3.44, 5.239], [0.354, 9.913, 13.181], [2.879, 0.58, 5.851], [8.177, 0.877, 10.436], [1.345, 5.884, 11.581], [4.71, 0.629, 7.825], [7.489, 8.835, 5.256], [3.72, 3.121, 12.45], [4.408, 0.924, 6.235], [1.674, 7.139, 10.641], [3.314, 1.739, 11.599], [7.22, 0.104, 7.312], [5.061, 4.025, 12.147], [5.75, 8.758, 8.129], [9.016, 5.047, 7.35], [2.831, 7.26, 6.295], [1.844, 2.042, 10.926], [1.034, 9.605, 10.698], [1.318, 0.357, 6.231], [1.547, 7.996, 7.021], [1.611, 3.252, 9.877], [1.362, 4.968, 14.846], [1.659, 4.6, 10.705], [7.268, 7.373, 5.936], [4.265, 6.544, 6.618], [6.212, 7.988, 12.861], [5.257, 3.793, 6.63], [1.049, 0.831, 7.768], [6.248, 6.744, 11.842], [5.643, 7.14, 5.976], [7.098, 10.354, 5.7], [3.261, 0.381, 12.422], [3.762, 8.63, 10.108], [0.276, 7.023, 7.304], [10.202, 9.614, 11.75], [9.502, 8.164, 11.54], [0.229, 2.976, 9.096], [8.124, 0.929, 5.038], [9.171, 6.668, 11.143], [2.075, 1.767, 18.419], [0.458, 1.744, 22.236], [0.459, 6.999, 22.234], [5.711, 2.897, 22.658], [5.934, 8.263, 15.222], [5.6, 3.401, 17.503], [9.212, 8.149, 22.659], [9.21, 9.584, 21.13], [0.47, 0.692, 18.518], [2.225, 4.679, 18.989], [2.204, 8.147, 22.66], [7.458, 7.0, 22.239], [7.458, 0.495, 20.65], [3.958, 0.495, 20.647], [2.209, 4.333, 21.137], [5.709, 8.148, 22.667], [9.209, 5.706, 22.608], [8.191, 6.713, 16.607], [5.514, 4.57, 19.056], [0.465, 7.241, 16.949], [7.478, 0.414, 18.545], [5.538, 8.566, 17.155], [8.912, 3.19, 16.355], [2.34, 8.72, 15.102], [7.462, 3.221, 20.843], [3.959, 5.746, 20.652], [0.462, 5.738, 20.655], [4.042, 4.776, 16.883], [0.46, 3.212, 20.845], [3.958, 6.997, 22.239], [5.706, 0.457, 22.604], [2.208, 9.582, 21.129], [3.682, 5.242, 14.524], [0.459, 8.462, 20.836], [2.211, 5.704, 22.609], [5.71, 4.337, 21.133], [7.536, 9.502, 17.103], [3.791, 0.731, 18.499], [5.328, 5.58, 12.505], [5.708, 9.585, 21.135], [9.212, 4.335, 21.136], [7.651, 5.849, 18.551], [8.524, 4.878, 15.067], [9.292, 4.621, 19.048], [3.801, 6.019, 18.573], [-0.069, 3.034, 14.965], [2.207, 2.894, 22.665], [7.405, 4.175, 17.328], [3.959, 3.22, 20.848], [2.234, 5.996, 12.899], [3.949, 9.898, 17.046], [2.157, 8.51, 17.165], [7.712, 6.941, 14.287], [9.208, 0.454, 22.603], [3.96, 8.468, 20.85], [0.458, 0.488, 20.651], [9.117, 1.674, 17.786], [5.915, 1.753, 18.522], [7.458, 5.747, 20.655], [2.122, 7.149, 18.782], [9.344, 8.43, 17.387], [9.209, 2.896, 22.662], [5.707, 5.706, 22.607], [5.492, 3.972, 15.333], [7.459, 1.751, 22.232], [0.518, 5.758, 18.497], [7.458, 8.469, 20.848], [2.207, 0.452, 22.601], [3.958, 1.747, 22.233], [2.13, 10.219, 13.987], [2.189, 9.816, 18.951], [9.236, 9.843, 19.031], [4.325, 4.724, 15.568], [2.388, 5.402, 14.117], [7.88, 3.928, 9.326], [5.943, 6.997, 18.386], [0.188, 4.37, 16.839], [0.394, 9.841, 17.022], [7.405, 2.256, 15.268], [3.841, 1.584, 15.525], [3.863, 7.372, 17.033], [9.201, 7.167, 18.885], [8.15, 6.141, 15.329], [4.144, 2.05, 16.776], [5.729, 9.769, 18.975], [4.887, 1.558, 14.592], [0.565, 4.111, 15.528], [6.61, 7.771, 14.189], [2.59, 1.221, 15.171], [8.826, 3.594, 12.902]]}, "run_times": ["melt and quench of 2 cells with the learned potential PET-MAD, 64 runs (162 atoms): 2,825 to 5,617 s each on 4 vCPUs (AMD EPYC, Intel Xeon).", "r²SCAN relaxation, 127 runs (162 atoms): 125 to 1,172 s each on 16 vCPUs (AMD EPYC, Intel Xeon).", "HSE06 single point, 4 runs (162 atoms): 470 to 717 s each on 16 vCPUs (AMD EPYC, Intel Xeon)."]}